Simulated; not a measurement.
{"formula": "Ba2Ti13O22", "space_group": "P2_1", "property": "band gap and magnetic moments under pressure", "method": {"name": "r²SCAN+U (U = 1.4 eV on Ti), from cells of slightly less and more volume with the shape and atoms relaxed, at 0 K", "program": "dft", "known_error": "In our tests of r²SCAN on nine mostly stiff crystals without moments, the gap's dE/d ln V was on average 1.0 eV from the measured one and its dE/dP 7 meV per GPa, though a soft crystal's error per GPa can be many times that, and those tests say nothing of a magnet's slopes."}, "notes": ["The remaining notes are on the crystal's structure and ground state.", "r²SCAN+U can choose the wrong magnetic order, or give one to a crystal that really has none.", "A U can give moments to a compound with one d electron that really has none, as it does the metal SrVO₃, and VO₂, whose ions really pair.", "With a U, an order of the d orbitals can distort a crystal far more than it really does."], "caution": "Some of these results are doubtful; see the notes after them.", "values": {"gap_slope_with_pressure_meV_per_GPa": -18.2, "gap_slope_with_log_volume_eV": 2.8, "least_direct_gap_slope_with_log_volume_eV": 3.33, "log_moment_slope_with_log_volume": 1.04, "hydrostatic_bulk_modulus_GPa": 154}, "structure": {"cell": {"a": 7.821, "b": 14.127, "c": 7.827, "beta": 98.16}, "sites": [["Ba", "2a", 0.0784, 0, 0.0786], ["Ba", "2a", 0.4183, 0.826, 0.4208], ["Ti", "2a", 0.0094, 0.9139, 0.4899], ["Ti", "2a", 0.062, 0.2312, 0.3106], ["Ti", "2a", 0.0839, 0.749, 0.0792], ["Ti", "2a", 0.1803, 0.2634, 0.6845], ["Ti", "2a", 0.1818, 0.0663, 0.6803], ["Ti", "2a", 0.1908, 0.5938, 0.4406], ["Ti", "2a", 0.2539, 0.4142, 0.2514], ["Ti", "2a", 0.3108, 0.7617, 0.8124], ["Ti", "2a", 0.3133, 0.2335, 0.0462], ["Ti", "2a", 0.3193, 0.5653, 0.8133], ["Ti", "2a", 0.4144, 0.0769, 0.4168], ["Ti", "2a", 0.4464, 0.5948, 0.1909], ["Ti", "2a", 0.4877, 0.9122, 0.0107], ["O", "2a", 0.0309, 0.8381, 0.2769], ["O", "2a", 0.0369, 0.1631, 0.5359], ["O", "2a", 0.0379, 0.4944, 0.2917], ["O", "2a", 0.113, 0.3126, 0.0996], ["O", "2a", 0.1236, 0.6652, 0.8641], ["O", "2a", 0.1253, 0.1682, 0.878], ["O", "2a", 0.138, 0.8188, 0.6476], ["O", "2a", 0.149, 0.5089, 0.6418], ["O", "2a", 0.2084, 0.3355, 0.4575], ["O", "2a", 0.2303, 0.9911, 0.4686], ["O", "2a", 0.2539, 0.6701, 0.2518], ["O", "2a", 0.2564, 0.1533, 0.2595], ["O", "2a", 0.2675, 0.8363, 0.0279], ["O", "2a", 0.2972, 0.4933, 0.041], ["O", "2a", 0.3552, 0.01, 0.8548], ["O", "2a", 0.3613, 0.3218, 0.845], ["O", "2a", 0.3747, 0.6585, 0.6224], ["O", "2a", 0.3765, 0.1591, 0.6265], ["O", "2a", 0.4087, 0.513, 0.4049], ["O", "2a", 0.4631, 0.993, 0.23], ["O", "2a", 0.4653, 0.332, 0.2044], ["O", "2a", 0.4677, 0.6653, 0.9626]], "relaxed_in": "r²SCAN+U (U = 1.4 eV on Ti)", "starting_structure": "a measured one from the Crystallography Open Database"}, "ground_state": {"method": "r²SCAN+U", "program": "dft", "energy_above_hull_meV_per_atom": 0, "band_gap_eV": 0.77, "magnetic_order": "antiferromagnetic"}, "notes_on_the_results": {"notes": ["Those differ slightly, which adds to the error of any difference between the runs, and can by itself fail a check.", "With 2% less and more volume (steps of 0.02 in ln V), and the shape and atoms relaxed, in the same magnetic order, the pressure changes by +3.21 and −2.96 GPa, which is a bulk modulus of 154 GPa. Each 1% of volume changes a by 0.28%, b by 0.37% and c by 0.34%, and the angles too.", "The r²SCAN+U gap changes by −59 meV when squeezed and by +53 meV when stretched, so dE/d ln V is 2.80 eV and dE/dP is −18.2 meV per GPa.", "The least direct gap changes by −67 meV when squeezed and by +66 meV when stretched, so its dE/d ln V is 3.33 eV and its dE/dP is −21.6 meV per GPa.", "The integral of the spin density's size, which is 0.29 μB per atom, changes by −2.07% when squeezed and by +2.11% when stretched, so d ln m/d ln V is 1.04.", "The remaining notes are on the crystal's structure and ground state.", "The crystal's relaxation began in space group Cmce with 74 atoms in the primitive cell, and didn't keep that symmetry.", "The lowest calculated mixture of competing phases rests on the fitted energy of Ti, with which that metal's compounds are usually off by 0.1 eV for each of its atoms, and seldom by over 0.3. Alloys and other metal-rich compounds of Ti are left out in r²SCAN+U, and one of them might lower the mixture.", "Against the structure on which the magnetic orders were first compared, the lowest one's relaxation shifts atoms by up to 0.16 Å."]}, "run_times": {"this_property": ["r²SCAN+U relaxation in a fixed cell, 6 runs (74 atoms, 48 k-points, spin-polarised): from 91 min (5 steps) to 2.8 h (9 steps) on 16 vCPUs (AMD EPYC), summing to 13 h.", "r²SCAN+U relaxation in a fixed cell (74 atoms, 48 k-points, spin-polarised, 5 steps): 17 min on 16 vCPUs (AMD EPYC).", "r²SCAN+U single point with band energies, 3 runs (74 atoms, 48 k-points, spin-polarised): from 5.4 min (bands at 48 k-points) to 6.9 min (bands at 47 k-points) on 16 vCPUs (AMD EPYC), summing to 18 min.", "Together these used 216 vCPU-hours."]}}